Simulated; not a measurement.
{"title": "S in place of N, by its depth in H-covered GaN(000-1)", "sort": "surface segregation", "process": "epitaxy on GaN from the vapour, or its doping, pretreatment or contamination", "equation": "S (deep) + N (shallow) → S (shallow) + N (deep)", "surface": "H-covered GaN(000-1): the face that ends in N. Three top atoms in four bear H.", "series": [{"series": "surface segregation, as the dopant changes (its sublattice: anion sites; crystal: GaN; face: (000-1); cover: H; with one top atom in four uncovered)", "what_changes": "the dopant", "here": "S"}, {"series": "surface segregation, as the face changes (dopant: S; its sublattice: anion sites; crystal: GaN; cover: H)", "what_changes": "the face", "here": "(000-1), with one top atom in four uncovered"}], "method": {"slab": "The slab has 10 atomic layers, and was built at the bulk's r²SCAN+rVV10 lattice constants. Its lowest two layers are held, as is the underside's ending of H on three dangling bonds in four and NH₃ on the fourth. The top's reconstruction and cover were chosen, and weren't tested against others. The dopant was relaxed from the lattice's sites, and from those with four neighbours in the lattice also with one bond stretched. No other form, such as an interstitial, was searched for. For this record DFT relaxed all but the 45 held atoms of the slab's 150 (Ga₆₀N₆₂H₂₇S), in a periodic cell of 11.01 by 11.01 Å at 120° (1.05 nm²) that is 27.5 Å high.", "dft": "Plane-wave PAW DFT in our DFT code, with a cutoff of 510 eV (around which the plane waves fade out), a 2×2 mesh of k-points shifted from Γ by 0.5 and 0.5 of a step, Gaussian smearing of 0.02 eV and a dipole correction. Structures were converged on r²SCAN+rVV10's own forces, to 0.03 eV/Å unless a doubt says otherwise, by our optimiser, in which a learned potential only chooses the next point. Each energy is then a single point with a search for lower electronic states, magnetic ones included. The values in HSE06-D3(BJ), rev-vdW-DF2 and RPBE are such single points on r²SCAN+rVV10's structures, and not those methods' own minima or saddles. RPBE has no dispersion term, so can put a state that dispersion binds, as it does a large adsorbed molecule, far too high. The values on a finer k-mesh are single points on the same structures.", "search": "Each slab was relaxed by DFT from the built lattice, with no search for rebuilt forms, so a lower form may exist.", "warnings": "The optimiser's points go through the program's interface for dynamics, which can warn of a trajectory's energy whenever the search jumps to an unrelated structure. A real change of electronic state at a given structure shows against its single point, and is then listed as a doubt."}, "known_errors": ["This sort of step missed our check against measurements. Against 6 measured segregation enthalpies on Si(001) and Ge(001), r²SCAN+rVV10 was off by 0.29 eV on average (53% of their mean size), and too low in 4. On the same structures the error was 0.30 eV (53%) in HSE06-D3(BJ), 0.26 eV (47%) in rev-vdW-DF2, 0.28 eV (51%) in RPBE. Of 9 differences over 0.3 eV between those cases, r²SCAN+rVV10 had the right sign in 8, and was off by 0.39 eV (72%) on average. The references are all one laboratory's, from growth that may not have reached equilibrium, and no compound was checked.", "On our structures, mostly of non-metals, VASP's single points repeated 133 of r²SCAN+rVV10's barriers to 0.008 eV on average (1% of their mean size), and 159 reaction energies to 0.012 eV (1%). A finer k-mesh moved such values by under 0.01 eV on average (under 1%), and by 0.17 eV at most.", "Segregation energies can depend more on the k-mesh than that average, where the dopant gives a carrier. A dopant can also give its carrier to the surface's own states, and its energy then needn't have levelled off by the deep reference's layer.", "Energies are electronic ones, extrapolated to no smearing, with no zero-point, thermal or entropy terms and no spin–orbit coupling. They hold for this slab and coverage, and the slab's size wasn't varied for this case."], "doubts": ["This thin slab has an unscreened field from the crystal's polarisation, which a thick film lacks. It shifts a charged dopant's energy with depth, so these values aren't a thick film's.", "Some of these results are doubtful; see the notes after them."], "values": [{"quantity": "segregation energy to the top atomic layer (a covered site), with further reactions", "definition": "The neutral slab's energy with the S atom there, less that with it in the fifth atomic layer, so it's negative where the shallower site is favoured. There is one S atom to 105 Å² of the face, so neither state is the dilute bulk's. Where a layer has several such sites, the lowest counts. In a covered site the S atom starts bonded to that site's H. It isn't that of the equation as written, since other bonds have changed too (in the state “S in the top atomic layer (a covered site)”, N10–H149 formed, and S5–H149 parted).", "eV": {"r²SCAN+rVV10": -1.66, "HSE06-D3(BJ)": -1.6, "rev-vdW-DF2": -1.61, "RPBE": -1.64, "r²SCAN+rVV10 on a finer k-mesh": -1.66}, "agreement": "The slab's 3 methods with dispersion agree on the sign, and span 0.06 eV, or 4% of r²SCAN+rVV10's value. RPBE, without dispersion, has the same sign as r²SCAN+rVV10."}, {"quantity": "segregation energy to the top atomic layer (a threefold site)", "definition": "The neutral slab's energy with the S atom there, less that with it in the fifth atomic layer, so it's negative where the shallower site is favoured. There is one S atom to 105 Å² of the face, so neither state is the dilute bulk's. Where a layer has several such sites, the lowest counts. In a covered site the S atom starts bonded to that site's H.", "eV": {"r²SCAN+rVV10": -1.69, "HSE06-D3(BJ)": -1.63, "rev-vdW-DF2": -1.66, "RPBE": -1.69, "r²SCAN+rVV10 on a finer k-mesh": -1.69}, "agreement": "The slab's 3 methods with dispersion agree on the sign, and span 0.06 eV, or 4% of r²SCAN+rVV10's value. RPBE, without dispersion, has the same sign as r²SCAN+rVV10."}, {"quantity": "segregation energy to the third atomic layer", "definition": "As for the value before, at this site.", "eV": {"r²SCAN+rVV10": -0.17, "HSE06-D3(BJ)": -0.14, "rev-vdW-DF2": -0.24, "RPBE": -0.29, "r²SCAN+rVV10 on a finer k-mesh": -0.17}, "agreement": "The slab's 3 methods with dispersion agree on the sign, and span 0.10 eV, or 59% of r²SCAN+rVV10's value. RPBE, without dispersion, has the same sign as r²SCAN+rVV10."}], "notes": ["HSE06-D3(BJ)'s values are less sure, since the program warned of the state “S in the top atomic layer (a covered site)”, the state “S in the top atomic layer (a threefold site)”, the state “S in the third atomic layer” and the state “S in the fifth atomic layer” (density in vacuum).", "In HSE06-D3(BJ) the total moment of 4 of the states doesn't fit the number of electrons, since levels are partly filled over the k-points. A state with a gap may lie lower in that method.", "RPBE's values are less sure, since the program warned of the state “S in the top atomic layer (a covered site)” and the state “S in the top atomic layer (a threefold site)” (density in vacuum).", "r²SCAN+rVV10 on a finer k-mesh's values are less sure, since the program warned of the state “S in the top atomic layer (a covered site)”, the state “S in the top atomic layer (a threefold site)”, the state “S in the third atomic layer” and the state “S in the fifth atomic layer” (density in vacuum)."], "states": {"about": "All of these are r²SCAN+rVV10's, unless a key names another method. An atom's number is its place in the cell, and a bonded neighbour is any atom within about 1.3 times the sum of the covalent radii, which at a saddle can be a mere contact. A slab's gap and edges are those of the whole thin slab at its k-points, surface states and underside included, so they aren't the material's own. Those points omit Γ, so they can overstate even the slab's gap, and serve only to compare states. The dipole is the whole cell's, and is positive where its positive end is on top.", "each": [{"state": "S in the top atomic layer (a covered site)", "formula": "Ga₆₀N₆₂H₂₇S", "forms_relaxed_by_dft": 1, "bonded_neighbours_Å": {"S5": "Ga19 2.27, Ga18 2.28, Ga15 2.31"}, "bader_charges_e": {"S5": -1.0}, "gap_eV": {"r²SCAN+rVV10": 0.0, "HSE06-D3(BJ)": 0.0}, "dipole_e_Å": -0.18, "positions_Å": "S5 1.84 3.19 19.87; Ga15 0.91 1.43 18.69; Ga18 3.76 3.17 18.64; Ga19 0.87 4.83 18.63"}, {"state": "S in the top atomic layer (a threefold site)", "formula": "Ga₆₀N₆₂H₂₇S", "forms_relaxed_by_dft": 1, "bonded_neighbours_Å": {"S1": "Ga13 2.30, Ga23 2.30, Ga15 2.30"}, "bader_charges_e": {"S1": -1.03}, "gap_eV": {"r²SCAN+rVV10": 0.0, "HSE06-D3(BJ)": 0.0}, "dipole_e_Å": -0.13, "positions_Å": "S1 1.83 0.00 19.86; Ga13 3.78 0.00 18.63; Ga15 0.86 1.69 18.63; Ga23 0.86 -1.68 18.63"}, {"state": "S in the third atomic layer", "formula": "Ga₆₀N₆₂H₂₇S", "forms_relaxed_by_dft": 4, "bonded_neighbours_Å": {"S27": "Ga39 2.26, Ga41 2.26, Ga37 2.27, Ga15 2.40"}, "bader_charges_e": {"S27": -1.07}, "gap_eV": {"r²SCAN+rVV10": 0.0, "HSE06-D3(BJ)": 0.0}, "dipole_e_Å": -0.2, "positions_Å": "Ga15 0.97 1.50 19.30; S27 0.91 1.61 16.90; Ga37 1.95 -0.20 16.01; Ga39 -1.16 1.59 15.98; Ga41 1.95 3.39 15.98"}, {"state": "S in the fifth atomic layer", "formula": "Ga₆₀N₆₂H₂₇S", "forms_relaxed_by_dft": 4, "bonded_neighbours_Å": {"S49": "Ga61 2.25, Ga63 2.25, Ga71 2.25, Ga37 2.37"}, "bader_charges_e": {"S49": -1.06}, "gap_eV": {"r²SCAN+rVV10": 0.0, "HSE06-D3(BJ)": 0.0}, "dipole_e_Å": -0.23, "positions_Å": "Ga37 1.83 0.00 16.62; S49 1.83 0.00 14.25; Ga61 3.91 0.00 13.39; Ga63 0.79 1.80 13.39; Ga71 0.80 -1.80 13.39"}]}, "notes_on_the_results": {"doubts": ["As DFT relaxed the state “S in the top atomic layer (a covered site)”, N10–H149 formed, and S5–H149 parted.", "The slab is bonded otherwise in the state “S in the top atomic layer (a covered site)” than in “S in the fifth atomic layer” (N10–H149 formed, and S5–H149 parted), so the energy between them includes that rebuilding.", "The program warned of the electronic state or energy of the state “S in the top atomic layer (a covered site)” (density in vacuum).", "The program warned of the electronic state or energy of the state “S in the top atomic layer (a threefold site)” (density in vacuum).", "The program warned of the electronic state or energy of the state “S in the fifth atomic layer” (density in vacuum)."]}, "run_times": ["r²SCAN+rVV10 relaxation in our DFT code, with the learned potential PET-MAD choosing the steps, 10 runs (150 atoms): 314 to 2,738 s each on 16 vCPUs (AMD EPYC, Intel Xeon).", "r²SCAN+rVV10 single point in our DFT code, with a search for lower electronic states, 10 runs (150 atoms): 203 to 642 s each on 16 vCPUs (AMD EPYC, Intel Xeon, Intel Xeon 6975P-C).", "rev-vdW-DF2 single point in our DFT code, with a search for lower electronic states, 4 runs (150 atoms): 140 to 338 s each on 16 vCPUs (AMD EPYC).", "RPBE single point in our DFT code, with a search for lower electronic states, 4 runs (150 atoms): 129 to 588 s each on 16 vCPUs (AMD EPYC, Intel Xeon).", "HSE06-D3(BJ) single point in our DFT code, with a search for lower electronic states, 4 runs (150 atoms): 25 to 43 s each on one H100.", "r²SCAN+rVV10 single point in our DFT code, with a search for lower electronic states, 4 runs (150 atoms): 317 to 1,574 s each on 60 vCPUs (AMD EPYC, Intel Xeon)."]}